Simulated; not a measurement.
{"formula": "ClF3", "space_group": "Pnma", "property": "Bader charges", "method": {"name": "r²SCAN+rVV10, with Bader's analysis of the density", "program": "our DFT code", "known_error": "In our tests on over 100 crystals, our DFT code's and VASP's mean charges of an element differed by 0.01 e in the median, and by about 0.3 e at most, in perchlorates, where our DFT code's match a calculation with all the electrons."}, "notes": ["Sites are numbered by element in the order of the structure's list, and are given only where an element's atoms differ by 0.05 e or more.", "A Bader charge is not an oxidation state: in a salt it's usually smaller, and in an alloy it also counts how the atoms share the space.", "Our own script averages the atoms' charges, and gives any maximum of the density on a bond between two like atoms of a non-metal or metalloid to those atoms.", "The remaining notes are on the crystal's structure and ground state.", "In a crystal of molecules, the gap in r²SCAN+rVV10 was typically 35 to 45% narrower than by G₀W₀ in our tests."], "values": {"mean_charges_e": {"Cl": 1.36, "F": -0.45}, "charges_of_unlike_sites_e": {"F1": -0.39, "F2": -0.49}, "mean_basin_volumes_Å3": {"Cl": 14.9, "F": 13.5}}, "structure": {"cell": {"a": 8.472, "b": 6.02, "c": 4.336}, "sites": [["Cl", "4c", 0.16, 0.25, 0.1109], ["F", "4c", 0.0432, 0.25, 0.4044], ["F", "8d", 0.1525, 0.5376, 0.1283]], "relaxed_in": "r²SCAN+rVV10", "starting_structure": "a calculated one from the Materials Project"}, "ground_state": {"method": "r²SCAN+rVV10", "program": "our DFT code", "energy_above_hull_meV_per_atom": 0, "magnetic_order": "none"}, "run_times": {"this_property": ["Our DFT code, r²SCAN+rVV10 single point with Bader charges (16 atoms, 180 k-points): 23 s on 4 vCPUs (AMD EPYC)."]}}